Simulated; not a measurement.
{"material": "Pm-3n Nb₃Te(100) on Pm-3n Nb₃Sn(100)", "family": "joints between two conductors", "design": {"substrate": "Nb3Sn", "film": "Nb3Te", "fit": 1}, "method": "One abrupt interface between two stoichiometric slabs in vacuum, at 0 K, with the film strained to the substrate. Indices are on the axes of each space group's standard setting. Each crystal was relaxed beforehand in r²SCAN+rVV10 in VASP. The learned potential PET-MAD ranked its faces and endings, and with D3 chose the arrangement, and but for magnetic metals and some other magnets set the film's thinning and inner displacements and each slab's far face, which DFT holds as they are. r²SCAN+rVV10 in our DFT code (PAW, 480 eV, dipole correction) relaxed up to 6 Å on each side of the interface, and the same atoms of each slab alone, for up to three pairs of endings. The values are those of the pair with the highest work of separation less the cost of its two cuts, which is the potential's less what the bare slabs gain in DFT.", "check_against_measurements": {"summary": "The works were compared with published values for 30 pairs. The 6 pairs of solid elements, whose values rest on estimated surface energies, were 0.27 J/m² off (root mean square), but the 24 of a metal on a carbide, nitride or boride, mostly measured as liquid drops and then raised by 28% (the median by which the solid metals' calculated surface energies exceed their liquids' measured surface tensions), were 1.3 J/m² too high on average, and their differences hardly beat predicting none (1.15 against 1.26 J/m²). The work functions of 41 faces, nearly all of elements, were 0.31 eV off, and 0.11 eV too low on average. Works between other compounds, and the distance, are unchecked. About a fifth of the library was added after this comparison: most of its magnets, ordered alloys and semimetals, every crystal of over 24 atoms, and those with Pr, Nd or a noble gas.", "properties": {"work of separation": {"bar": "missed, with an error in a change of 1.18 J/m², against a bar of 0.45 and 1.44 for predicting no change", "least_change_taken_as_resolved": "1.45 J/m²"}, "contact potential": {"bar": "missed, with an error in a change of 0.41 eV, against a bar of 0.30 and 0.82 for predicting no change", "least_change_taken_as_resolved": "0.45 eV"}}}, "warnings": ["Nothing tests how far the two crystals would react in time, or whether this interface could be grown. Other faces, endings or oxygen contents can give very different values."], "substrate": {"formula": "Nb3Sn", "space_group": "Pm-3n", "lattice_lengths_A": [5.291, 5.291, 5.291], "face": "(100)", "cells_in_the_ending": 1, "outer_planes_before_relaxing": "Nb₂Sn, Nb at 1.3 Å, Nb₂Sn at 2.6 Å", "on_the_relaxed_bare_face": "each element's outermost atom lies at a depth of 0.0 Å for Sn and 0.3 Å for Nb", "bare_work_function_eV": 4.14}, "film": {"formula": "Nb3Te", "space_group": "Pm-3n", "lattice_lengths_A": [5.254, 5.254, 5.254], "face": "(100)", "cells_in_the_ending": 1, "outer_planes_before_relaxing": "Nb, Nb₂Te at 1.3 Å, Nb at 2.6 Å", "on_the_relaxed_bare_face": "each element's outermost atom lies at a depth of 0.0 Å for Nb and 1.0 Å for Te", "note": "The lattice lengths are the unstrained crystal's, and the bare levels the strained film's.", "bare_work_function_eV": 3.8}, "fit": "1 cell of Nb₃Te(100) on 1 of Nb₃Sn(100), with [010] along [010], in 28.0 Å² and 40 atoms; the film is strained by +0.7% and +0.7% in the plane and −0.2% along its normal", "values": {"work_of_separation_J_per_m2": 4.9, "shortest_distance_across_A": 2.65, "contact_potential_eV": -0.34}, "standard_errors": {}, "definitions": {"work_of_separation_J_per_m2": "The energy to part the interface into two relaxed slabs, with the film still strained.", "shortest_distance_across_A": "The shortest distance between an atom of the substrate and one of the film.", "contact_potential_eV": "The film's work function less the substrate's, on the bare faces that join."}, "search": ["the learned potential PET-MAD, with D3's dispersion, relaxed 64 placings of 4 pairs of endings, and has a work of separation of 5.13 J/m² for this one", "Nb₃Sn ends, before relaxing and in one cell of its face, in Nb₂Sn, Nb at 1.3 Å, Nb₂Sn at 2.6 Å", "Nb₃Te ends, before relaxing and in one cell of its face, in Nb, Nb₂Te at 1.3 Å, Nb at 2.6 Å"], "other_endings": ["in the same DFT with Nb₃Sn ending in Nb, Nb₂Sn at 1.3 Å, Nb at 2.6 Å and Nb₃Te ending in Nb₂Te, Nb at 1.3 Å, Nb₂Te at 2.6 Å, which ranks 0.22 J/m² behind: contact potential +0.16 eV and work of separation 4.67 J/m², with a bare work function of 3.70 eV for Nb₃Sn, a bare work function of 3.86 eV for Nb₃Te and Nb–Nb nearest across (its joined cell's furthest atom, of Nb, moved 0.05 Å)", "in the same DFT with Nb₃Sn ending in Nb, Nb₂Sn at 1.3 Å, Nb at 2.6 Å, which ranks 1.02 J/m² behind: contact potential +0.10 eV and work of separation 3.87 J/m², with a bare work function of 3.70 eV for Nb₃Sn and Nb–Nb nearest across (its joined cell's furthest atom, of Nb, moved 0.56 Å)"], "bonding": "shortest distance across 2.65 Å (Nb–Nb, the film's atom first); contacts within 1.17 times their covalent radii and 0.7 Å of both atoms' shortest: Nb–Nb 32.1 per nm² at 2.65–3.24 Å, Te–Nb 7.1 per nm² at 2.91 Å, Nb–Sn 14.3 per nm² at 2.96–2.97 Å", "structure": {"cell_A": [[5.291, 0.0, 0.0], [0.0, 5.291, 0.0], [0.0, 0.0, 38.4]], "symbols": "Nb Nb Nb Sn Nb Nb Nb Sn Nb Nb Nb Sn Nb Nb Nb Sn Nb Nb Nb Sn Nb Nb Te Nb Nb Nb Te Nb Nb Nb Te Nb Nb Nb Te Nb Nb Nb Te Nb", "substrate_atoms": 20, "positions_from_the_learned_potential_A": [[5.27, 2.64, 6.73], [2.64, 1.39, 8.0], [2.64, 3.89, 7.99], [5.29, 5.28, 7.71], [0.0, 2.64, 9.17], [1.32, 5.29, 10.49], [3.97, 5.29, 10.49], [2.65, 2.64, 10.61], [0.0, 2.65, 11.86], [2.65, 1.32, 13.18], [2.65, 3.97, 13.18], [0.0, 0.0, 13.18], [5.29, 2.65, 14.51], [1.33, 0.0, 15.82], [3.96, 0.0, 15.81], [2.64, 2.65, 15.82], [5.29, 2.65, 17.13], [2.64, 1.32, 18.47], [2.63, 3.98, 18.47], [5.28, 0.0, 18.43], [4.02, 0.01, 31.29], [1.25, 0.0, 31.29], [2.63, 2.65, 31.67], [5.28, 2.65, 30.31], [2.64, 1.33, 28.93], [2.63, 3.97, 28.93], [5.28, 0.01, 28.8], [5.28, 2.65, 27.62], [3.96, 0.0, 26.28], [1.31, 0.0, 26.28], [2.64, 2.65, 26.28], [5.28, 2.65, 24.99], [2.64, 1.33, 23.68], [2.64, 3.97, 23.68], [5.28, 0.0, 23.67], [5.28, 2.65, 22.38], [3.96, 0.01, 21.08], [1.32, 0.0, 21.08], [2.64, 2.65, 21.05], [5.28, 2.65, 19.77]], "relaxed_positions_A": [[5.27, 2.64, 6.73], [2.64, 1.39, 8.0], [2.64, 3.89, 7.99], [5.29, 5.28, 7.71], [0.0, 2.64, 9.17], [1.32, 5.29, 10.49], [3.97, 5.29, 10.49], [2.65, 2.64, 10.61], [0.0, 2.65, 11.86], [2.65, 1.32, 13.18], [2.65, 3.97, 13.18], [0.0, 0.0, 13.18], [5.29, 2.65, 14.48], [1.33, 0.0, 15.82], [3.96, 0.0, 15.82], [2.64, 2.65, 15.83], [5.29, 2.65, 17.14], [2.64, 1.32, 18.47], [2.64, 3.97, 18.47], [5.28, 0.0, 18.45], [4.02, 0.01, 31.32], [1.25, 0.0, 31.32], [2.63, 2.65, 31.7], [5.28, 2.65, 30.34], [2.64, 1.33, 28.95], [2.63, 3.97, 28.96], [5.28, 0.01, 28.82], [5.28, 2.65, 27.65], [3.96, 0.0, 26.31], [1.32, 0.0, 26.31], [2.64, 2.65, 26.3], [5.28, 2.65, 25.01], [2.64, 1.33, 23.71], [2.64, 3.97, 23.71], [5.28, 0.0, 23.69], [5.28, 2.65, 22.4], [3.96, 0.0, 21.11], [1.32, 0.0, 21.11], [2.64, 2.65, 21.06], [5.28, 2.65, 19.79]], "largest_force_eV_per_A": 0.024}, "run_times": ["structure search with the learned potential PET-MAD and D3 (40 atoms): 100 s on 16 vCPUs (Intel Xeon).", "r²SCAN+rVV10 relaxation of a slab in our DFT code, 7 runs (20 to 40 atoms): 29 to 85 s each on 16 vCPUs (AMD EPYC, Intel Xeon).", "r²SCAN+rVV10 single point of a slab in our DFT code, 7 runs (20 to 40 atoms): 19 to 61 s each on 16 vCPUs (AMD EPYC, Intel Xeon)."]}